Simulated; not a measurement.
{"formula": "Rb3Ac(AsO4)2", "space_group": "P-3m1", "property": "band gap", "method": {"name": "HSE06, without phonons or spin–orbit coupling, but for the values that name the coupling", "program": "dft", "known_error": "In our tests on crystals other than halides to which it gave 4 to 6 eV, HSE06 missed 14 measured band gaps by 0.4 eV on average, nearly always too narrow, and 28 edges of absorption by as much, either way."}, "notes": ["The change that spin–orbit coupling makes to the gap is from HSE06 made self-consistent with it."], "structure": {"cell": {"a": 6.164, "c": 8.087}, "sites": [["Rb", "1a", 0, 0, 0], ["Rb", "2d", "1/3", "2/3", 0.292], ["Ac", "1b", 0, 0, 0.5], ["As", "2d", "1/3", "2/3", 0.7614], ["O", "2d", "1/3", "2/3", 0.9654], ["O", "6i", 0.1851, 0.8149, 0.6816]], "relaxed_in": "r²SCAN", "starting_structure": "a calculated one from the Alexandria database"}, "values": {"band_gap_eV": 5.48, "gap_type": "direct", "valence_top_at": "Γ", "conduction_bottom_at": "Γ", "least_direct_gap_eV": 5.48, "band_gap_with_spin_orbit_eV": 5.43, "least_direct_gap_with_spin_orbit_eV": 5.43}, "ground_state": {"method": "r²SCAN", "program": "dft", "energy_above_hull_meV_per_atom": 16, "band_gap_eV": 4.44, "band_gap_with_spin_orbit_eV": 4.4, "magnetic_order": "none"}, "run_times": {"this_property": ["HSE06 single point with band energies (14 atoms, 18 k-points, bands at 3 k-points): 10 s on 16 vCPUs (AMD EPYC).", "HSE06 single point (14 atoms, 18 k-points): 36 s on 16 vCPUs (Intel Xeon).", "HSE06+SOC single point (14 atoms, 18 k-points): 1.9 min on 32 vCPUs (Intel Xeon).", "Together these used 74 vCPU-minutes."]}}